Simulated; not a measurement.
{"formula": "GaAl4Sb5", "space_group": "Imm2", "property": "point defect", "of": {"defect": "Si on Al's site", "site": ["Al", "4d", 0, 0.4004, 0.0001]}, "method": {"name": "HSE06 supercell at one k-point, with the atoms held where r²SCAN+rVV10 left them after a search in PBEsol, and corrected for its size", "program": "VASP 6.6.1, with our DFT code for the band gap and the permittivities, and pydefect 0.10.1 for the correction", "known_error": "Twenty donors' levels were 0.13 eV from measured ones on average, but the eight deeper than 0.1 eV were 0.3 off and the worst 1.2."}, "notes": ["Charges from +1 to −1 were calculated, in a supercell of 50 atoms whose images lie 10.7 Å apart. There, at one mean-value k-point, away from Γ, VASP relaxed twelve defect structures with PBEsol, and then, with r²SCAN+rVV10, the best at each charge that the defect held. A relaxation stops, often at its first step in the second functional, once it is predicted to gain under 4 meV more in the first or 8 meV in the second, and that gain is counted. One that runs out of steps may have up to 50 meV left. The size correction (after Kumagai and Oba) uses a static permittivity of 12.2 to 12.3 by axis. Of two sites it is on the one that is lowest at a charge of +1, by 0.02 eV in PBEsol. Its other charges were started only there, and on another site its levels may differ.", "Only the nearest neighbours are listed, so longer bonds may be left out.", "The remaining notes are on the crystal's structure and ground state.", "The gap in r²SCAN+rVV10 is typically 20 to 30% too narrow, by our tests.", "With spin–orbit coupling a gap in r²SCAN+rVV10 is usually too narrow, so it needn't be nearer the real one than the gap without."], "caution": "Some of these results are doubtful; see the notes after them.", "values": {"host_band_gap_eV": 1.6, "stable_charges": [1, -1], "further_charges_may_be_stable": true, "transition_levels": [{"charges": "+1/-1", "above_valence_band_eV": 1.49, "below_conduction_band_eV": 0.11}]}, "structure": {"cell": {"a": 4.35, "b": 21.729, "c": 6.142}, "sites": [["Ga", "2a", 0, 0, 0], ["Al", "4d", 0, 0.1996, 0.0005], ["Al", "4d", 0, 0.4004, 0.0001], ["Sb", "2b", 0, 0.5, 0.7476], ["Sb", "4d", 0, 0.0994, 0.7503], ["Sb", "4d", 0, 0.2999, 0.7506]], "relaxed_in": "r²SCAN+rVV10", "starting_structure": "a calculated one from the Materials Project"}, "ground_state": {"method": "r²SCAN+rVV10", "program": "our DFT code", "energy_above_hull_meV_per_atom": 1, "magnetic_order": "none"}, "notes_on_the_results": {"notes": ["VASP then ran HSE06 on three of the defect's structures and on the perfect cell, with the atoms held. Those are the states that were stable in r²SCAN or might become so, and the hybrid hasn't tested any other charge. The valence-band top is the perfect cell's highest level, moved by r²SCAN's step from its k-point to the true top, and the gap of 1.6 eV is HSE06's by our DFT code. These values leave out spin–orbit coupling, which narrows the ground state's gap by 0.22 eV.", "As the Fermi level rises through the gap, the defect's charge goes from +1 to −1. (+1/−1) lies 1.49 eV above the valence-band top and 0.11 eV below the conduction-band bottom. It takes more than one electron at once, but there the charge 0 lies 0.00 eV higher, so near that a negative U isn't shown.", "Counting from the valence-band top, the study from r²SCAN+rVV10's energies, in the same gap, has (+1/−1) at 1.38 eV.", "At a charge of +1, it has 4 Sb at 2.62 Å, where Al had 4 Sb at 2.66 Å. At a charge of −1, it has 3 Sb at 2.65 Å and 3 Al at 3.04 to 3.15 Å, where Al had 4 Sb at 2.66 Å (of which 1 Sb is now 4.06 Å away), and lies 1.7 Å off the site.", "The level (+1/−1) lies so near the conduction-band bottom that the charge −1 may not be stable."]}, "run_times": {"this_property": ["Our DFT code, r²SCAN single point, 2 runs (10 atoms): 7 s (36 k-points) and 18 s (200 k-points) on 4 vCPUs (Intel Xeon).", "Our DFT code, r²SCAN single point with band energies, 4 runs (10 atoms): from 9 s (36 k-points, bands at 10 k-points) to 20 s (36 k-points, bands at 62 k-points) on 4 vCPUs, summing to 60 s.", "Our DFT code, HSE06 single point with band energies (10 atoms, 64 k-points, bands at 3 k-points): 2.0 min on 16 vCPUs (AMD EPYC).", "Our DFT code, r²SCAN DFPT Γ-point phonons, permittivity and Born charges with their ground state (10 atoms, 64 k-points, 432-point k-mesh for the density and further k-points of its own for the field's response): 2.0 min on 16 vCPUs (AMD EPYC).", "pydefect, finite-size charge corrections, 13 runs: 2 to 3 s each on 4 vCPUs, summing to 28 s.", "Its runs, timed or not, include those on the perfect crystal, and the semilocal search for the defect's structures."]}}